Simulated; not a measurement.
{"formula": "Sr2MgMoO6", "space_group": "I4/m", "property": "point defect", "of": {"defect": "interstitial H"}, "method": {"name": "r²SCAN supercell at one k-point, searched from several starting structures in PBEsol, corrected for its size, and set against HSE06's band edges", "program": "VASP 6.6.1, with our DFT code for the band edges and the permittivity, and pydefect 0.10.1 for the correction", "known_error": "This sort of defect wasn't checked systematically, but donors' levels deeper than 0.1 eV were 0.4 eV from measured ones on average, and anion vacancies' 0.6 eV; formation energies were 0.5 eV off for Schottky and Frenkel pairs, nearly all in halides, and a like calculation of neutral oxygen vacancies was 0.8 eV off."}, "notes": ["Charges from +1 to −1 were calculated, in a supercell of 60 atoms whose images lie 9.6 Å apart. There, at one mean-value k-point, away from Γ, VASP relaxed twelve defect structures with PBEsol, and then, with r²SCAN, the best at each charge that the defect held. A relaxation stops, often at its first step in the second functional, once it is predicted to gain under 4 meV more in the first or 8 meV in the second, and that gain is counted. One that runs out of steps may have up to 50 meV left. The size correction (after Kumagai and Oba) uses a static permittivity of 21 to 25 by axis.", "Only its likeliest places were calculated, so a lower one may have been missed. Only the nearest neighbours are listed, so longer bonds may be left out. In such a compound of Mo, HSE06's gap may be too wide as well as too narrow, and the levels' depths err with it. The edges' error also passes into the formation energies of charged states, and of those with a shallow or localised carrier.", "The remaining notes are on the crystal's structure and ground state.", "A measured crystal that otherwise matches it is reported with a distortion to a lower symmetry, which the calculated one lacks.", "The gap in r²SCAN is typically 20 to 30% too narrow, by our tests."], "caution": "Some of these results are doubtful; see the notes after them.", "values": {"host_band_gap_eV": 3.54, "stable_charges": [1, 0], "further_charges_may_be_stable": true, "transition_levels": [{"charges": "+1/0", "above_valence_band_eV": 2.89, "below_conduction_band_eV": 0.66, "kind": "electron localised at the defect"}], "formation_energy_with_fermi_level_at_valence_band_top_eV": {"+1": -1.64, "0": 1.25}, "formation_energy_with_fermi_level_in_mid_gap_eV": 0.13, "growth_for_these_energies": {"favours_the_defect": "most", "chemical_potentials_from_elements_at_0_K_eV": {"H": -0.71}, "in_equilibrium_with": ["H₂ gas at 1000 K and 1 bar"]}, "unpaired_electrons": {"+1": 0, "0": 1}, "capture_of_a_carrier": {"charge_before": 0, "captures": "hole", "zero_phonon_line_eV": 2.89, "relaxation_energy_eV": 0.84, "mean_phonon_energy_meV": 83, "huang_rhys_factor": 10.2, "classical_barrier_to_nonradiative_capture_eV": 1.24, "emission_peak_if_radiative_eV": 2.04, "emission_width_at_300_K_eV": 0.65}}, "structure": {"cell": {"a": 5.559, "c": 7.96}, "sites": [["Sr", "4d", 0, 0.5, 0.25], ["Mg", "2a", 0, 0, 0], ["Mo", "2b", 0, 0, 0.5], ["O", "4e", 0, 0, 0.259], ["O", "8h", 0.2239, 0.2946, 0]], "relaxed_in": "r²SCAN", "starting_structure": "a calculated one from the Materials Project"}, "ground_state": {"method": "r²SCAN", "program": "our DFT code", "energy_above_hull_meV_per_atom": 0, "magnetic_order": "none"}, "notes_on_the_results": {"notes": ["Aligned by the mean electrostatic potential, HSE06's valence-band top lies 0.73 eV below r²SCAN's, and its conduction-band bottom 0.24 eV above r²SCAN's, whose gap is 2.57 eV with the supercell's settings. Unless it is said below, a deep level stays put while those edges move, so its depth changes by that edge's shift.", "At the level (+1/0) the electron is localised on a single Mo (one with 6 O neighbours). Its energy is taken from the orbital that it fills, in the distorted cell with that orbital empty, since r²SCAN would spread it out, and moves with the conduction-band bottom from r²SCAN to HSE06. It isn't known whether the defect can turn negative, since no starting structure put a second electron into the first one's distortion.", "At a charge of +1, it has 1 O at 0.98 Å. At a charge of 0 the defect has the localised electron. 69% of its orbital is on one Mo, with 22% in all on three O nearby. The Mo's 6 bonds to O, of 1.82 to 2.19 Å, change by between −0.01 and +0.08 Å.", "At a charge of 0 the defect can capture a hole from the valence-band top, which frees 2.89 eV. The atoms then move, by 2.3 amu^½ Å in mass-weighted distance, and give 0.84 eV to phonons, so the emission peaks at 2.04 eV. Of that relaxation, 0.35 eV is the correction for the cell's size, mostly for the ions' polarisation beyond it. The motion and its forces are only those within the cell. By the forces that set off that motion, the phonons' mean energy is 83 meV, and so the Huang–Rhys factor is 10. That makes the band 0.62 eV wide at half its height in the cold, and 0.65 eV at 300 K. The two states' parabolas cross 1.2 eV up, which is the classical barrier to capture without light. Any error in HSE06's gap passes into these energies. Stiff modes rule the phonons' mean energy, so the Huang–Rhys factor is a lower bound. The hole is taken from its band's edge, though by this method it first traps itself in this crystal, by 0.55 eV, which would lower the zero-phonon line by as much. In our tests in GaN, this method's emission peaks were 0.15 to 0.9 eV too low.", "By this method an electron also traps itself in the perfect crystal, by 0.33 eV, so no more than the rest of its depth binds it to the defect.", "With the Fermi level at the valence-band top, the formation energy is 6.38 eV at a charge of −1. By these runs that charge is never stable, and in a larger cell the defect may not keep it.", "H₂ is taken as no richer than at 1000 K and 1 bar, and all else is at 0 K. Steam and hydrogen's other gaseous compounds are counted only as solids at 0 K, so in a crystal that hydrogen reduces easily the true formation energy is higher. With the Fermi level less than 1.64 eV above the valence-band top its energy is below zero, so it would form until it had pushed the Fermi level back."]}, "run_times": {"this_property": ["Our DFT code, r²SCAN single point (10 atoms, 4×4×4 k-mesh): 7 s on 4 vCPUs (AMD EPYC).", "Our DFT code, HSE06 single point with band energies (10 atoms, 4×4×4 k-mesh, bands at 3 k-points): 27 s on 16 vCPUs (AMD EPYC).", "Our DFT code, r²SCAN single point with band energies (10 atoms, 6×6×6 k-mesh, bands at 4 k-points): 8 s on 4 vCPUs (AMD EPYC).", "Our DFT code, r²SCAN DFPT Γ-point phonons, permittivity and Born charges with their ground state (10 atoms, 5×5×5 k-mesh, further k-points of its own for the field's response): 13 s on 16 vCPUs (AMD EPYC).", "pydefect, finite-size charge corrections, 18 runs: 2 to 7 s each on 4 vCPUs, summing to 61 s.", "Its runs, timed or not, include those on the perfect crystal, and any on an element, but not those behind its hull of competing phases."]}}